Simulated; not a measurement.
{"step": "Ru(C6H6)(chd)* → Ru(chd)* + C6H6*", "covered_by": "chd*, 2 in the cell, or 1.3 a nm²", "abbreviations": {"chd": "1,3-cyclohexadiene, C6H8", "C6H6": "benzene, C6H6"}, "face": "Ru(0001)", "about": "Part of a network of reactions for the thermal atomic layer deposition of Ru on itself. The slab was cut from the crystal at rev-vdW-DF2's lattice (a = 2.711, c = 4.276 Å), and is 6.4 Å thick, with its lowest 50% of atoms held. In rev-vdW-DF2's tests of this slab with Cl, CO and an adatom, a finer k-mesh than the energies' moved an energy of adsorption by up to 0.01 eV (0.5%), a wider cell (where the site was the same) by 0.01 eV (0.6%), and more held layers by 0.07 eV (3.3%), where the percentages are of those energies' mean size.", "method": "Plane-wave PAW DFT in our DFT code. rev-vdW-DF2 made the structures and vibrations, from starts that learned potentials proposed, and r²SCAN+rVV10, optB88-vdW and RPBE are single points on those structures. optB88-vdW is close kin to rev-vdW-DF2, so their agreement shows little. RPBE has no dispersion, so it binds large fragments too weakly, to the slab and to each other. A star marks what is adsorbed. Energies are electronic, with no zero-point energy unless they say so. PET-MAD ran with D3 dispersion. The slab is Ru100, with its lowest 50 atoms held, in a cell of 1.59 nm² by 27.5 Å, with a dipole correction. Its k-mesh is 2×2 shifted for structures and 3×3 shifted for energies, which are extrapolated from a Gaussian smearing of 0.2 eV. Each energy had a search for lower electronic states. rev-vdW-DF2's also tested for a magnet, and the other methods have spin only where it found one. In a bond or a structure the slab's atoms are marked (s) and the layer's (l), and z is from the slab's highest atom under the layer alone. Atoms count as bonded within 1.22 times the sum of their covalent radii plus 0.1 Å, and hollows of different stacking aren't told apart. Wavenumbers are with the slab held still, so by the reduced mass the stretch of a bond to one of its atoms is too low, by up to about half where that atom is much the lighter. The layer is held still too, so the stretch of a heavy atom's bond to one of its light atoms can be several times too low. The layer's copies are spectators, and whatever the equation names is added to them. Every structure has that same count, which stay whole on the slab but are arranged anew, and its energy is taken against the layer alone, as its own search arranged it, which needn't be the lowest way. What is added can squeeze the spectators into the rest of a small cell, which can cost more than on a wide face at this coverage. Only a metal atom that is added, bare or in a complex, may bond to spectators, and not if one of its ligands is their like. Any other bond to one counts as another species, and so as another step. Whether such a layer would form, or last at a process's temperature, isn't tested here. Each reactant and product is at its lowest found, in a cell of its own with the whole layer. But Ru(C6H6)(chd)* was sought by landing the free molecule, so a lower form may lie behind a barrier. A path may pass through such a form, and the values still count from the given one.", "the_layer_alone_in_rev-vdW-DF2": {"copies_by_their_bonds": {"C to 1 Ru (×3); C to 2 Ru; H to 1 Ru": 2}}, "search": "The learned potential PET-MAD began 64 scans, and refined the lowest. DFT tried 2 of its lowest paths, and a lower one may exist. Moves between sites, of the spectators too, are taken to be faster than the step.", "known_errors": ["Against 15 barriers of small molecules on Ru, Rh, Ir and NiAl, derived from measurements (three are those of functionals that match molecular beams, one of them RPBE), the mean absolute error was 0.41 eV (46% of the mean size) in rev-vdW-DF2, 0.50 (55%) in r²SCAN+rVV10, 0.35 (39%) in optB88-vdW and 0.16 (18%) in RPBE. On average rev-vdW-DF2 put the 7 from the gas 0.56 eV (77%) too low, the 5 splittings on the surface 0.29 eV (31%) too low and the 3 recombinations 0.28 eV (22%) too high. In rev-vdW-DF2, 29 differences between them of over 0.2 eV (0.87 on average) were 58% off, and 86% had the right sign. So rev-vdW-DF2 missed our pass mark (0.2 eV and 25%, with differences under 50% off and 85% right in sign). RPBE met it. Trends between faces are barely tested. No measured case had a halogen, a precursor or a large ligand, or was on Mo or a silicide.", "In all 26 whole reactions that were checked against tabulated enthalpies (of metal halides, carbonyls and RuO₄), all four methods put the way from the gaseous precursor to the film too far uphill, by a mean 1.6 to 1.9 eV a molecule (47% to 57% of the mean size). Their spread doesn't show this error, and how it's shared among the steps is unknown.", "That check is of clean faces. Among spectators only two values were checked, water's binding among O on Ru and CO's barrier to burning among O on Rh (with 0.44 of a layer, against the measured 0.5), and the mean absolute error was 0.18 eV (20% of the mean size) in rev-vdW-DF2, 0.33 (37%) in r²SCAN+rVV10, 0.18 (21%) in optB88-vdW and 0.27 (30%) in RPBE. These are too few for a pass.", "A lower arrangement may exist. A fragment that is no step's reactant has seldom had such a start.", "It found one for 1 of the 2 that had none.", "In 14 random cases with no spin in the narrower cells, VASP's r²SCAN+rVV10 gave the saddles' heights over their two ends within 0.008 eV of this program's on average (1.0% of their mean size), and 0.04 eV at worst."], "outcome": "On the lowest proposed path DFT couldn't converge this step's saddle, so the barrier is only an estimate, which may be too high or too low. The top is no stationary point: DFT relaxed it with its reacting coordinates held where PET-MAD's path was highest, and with springs on any other bond within the adsorbate that was about to part. ", "in_rev-vdW-DF2": {"apart": {"Ru(C6H6)(chd)*": "C to 1 Ru (×5)"}, "at_the_top": {"bonds_to_the_slab_Å": {"C16–Ru(s)": [2.18], "C18–Ru(s)": [2.44], "C20–Ru(s)": [2.14], "C22–Ru(s)": [2.43, 2.46], "C24–Ru(s)": [2.14]}, "own_bonds_Å": {"Ru1–C2": 2.08, "Ru1–C4": 2.09, "C2–C4": 1.43, "Ru1–C6": 2.14, "C4–C6": 1.44, "C6–C8": 1.52, "C8–C11": 1.54, "Ru1–C14": 2.1, "C2–C14": 1.45, "C11–C14": 1.51, "C16–C18": 1.45, "C18–C20": 1.44, "Ru1–C22": 2.36, "C20–C22": 1.47, "Ru1–H23": 2.01, "C22–H23": 1.16, "Ru1–C24": 2.17, "C22–C24": 1.48, "Ru1–H25": 1.95, "C24–H25": 1.15, "C16–C26": 1.44, "C24–C26": 1.45}, "bader_charge_e": -0.52, "bader_charges_e": {"Ru1": 0.45, "C2": -0.12, "C4": -0.11, "C6": -0.1, "C8": 0.06, "C11": 0.04, "C14": -0.08, "C16": -0.1, "C18": -0.11, "C20": -0.11, "C22": -0.25, "C24": -0.26, "C26": -0.1}, "work_function_eV": {"the_layer_alone": 4.05, "with_it": 3.7}, "wavenumbers_cm-1": "15 40 50 62 67 76 90 127 142 154 245 252 263 378 396 433 449 468 491 506 509 556 571 595 611 713 723 750 756 775 795 796 802 827 837 840 841 873 892 902 925 964 973 989 1003 1042 1046 1080 1089 1102 1114 1156 1215 1219 1237 1274 1287 1303 1320 1332 1368 1375 1384 1393 1399 1413 1437 2387 2461 2844 2877 2892 2966 2995 3020 3026 3044 3045 3052 3057 3071", "to_the_nearest_spectators_Å": ["H15–H(l) 2.02", "H13–H(l) 2.06"]}}, "notes": ["The clean face's top is no saddle.", "In RPBE the reactant lies above the free molecule at this structure, so barriers and rates from that state mean little there."], "doubts": ["The barrier to getting through the layer from the gas has no estimate here, and may be what limits this step."], "run_times": ["a search for a fragment's layers with the learned potential PET-MAD (226 atoms): 4,389 s on 16 vCPUs (AMD EPYC).", "anneals by molecular dynamics, and relaxations with a learned potential, and not DFT (128 atoms): 90 s on one shared H100.", "relaxations with a learned potential, and not DFT (128 atoms): 2 s on one shared H100.", "rev-vdW-DF2 relaxation of a slab in our DFT code, 5 runs (128 atoms): 242 to 510 s each on 16 vCPUs (AMD EPYC).", "rev-vdW-DF2 single point on a slab in our DFT code, with a search for lower electronic states, 3 runs (128 atoms): 126 to 1,365 s each on 16 vCPUs (AMD EPYC, Intel Xeon).", "a search for a fragment's poses with the learned potential PET-MAD (127 atoms): 364 s on 16 vCPUs (AMD EPYC).", "a search for a step's saddles with the learned potential PET-MAD, 2 runs (127 to 155 atoms): 5,290 to 8,103 s each on 16 vCPUs (AMD EPYC).", "a search for a fragment's poses among spectators with the learned potential PET-MAD (155 atoms): 786 s on 16 vCPUs (AMD EPYC).", "rev-vdW-DF2 search for a saddle and its ends in our DFT code, with the learned potential PET-MAD choosing the steps (155 atoms): 19,902 s on 16 vCPUs (Intel Xeon).", "r²SCAN+rVV10 single point on a slab in our DFT code, with a search for lower electronic states, 2 runs (128 to 155 atoms): 457 to 1,025 s each on 16 vCPUs (AMD EPYC, Intel Xeon).", "optB88-vdW single point on a slab in our DFT code, with a search for lower electronic states, 2 runs (128 to 155 atoms): 163 to 300 s each on 16 vCPUs (AMD EPYC).", "RPBE single point on a slab in our DFT code, with a search for lower electronic states, 2 runs (128 to 155 atoms): 128 to 268 s each on 16 vCPUs (AMD EPYC, Intel Xeon).", "a run of our DFT code that needed more memory (155 atoms): 678 s on 16 vCPUs (AMD EPYC).", "rev-vdW-DF2 single point on a slab in our DFT code, with a search for lower electronic states (155 atoms): 553 s on 32 vCPUs (AMD EPYC).", "rev-vdW-DF2 force constants of an adsorbate by finite differences in our DFT code, 5 runs (155 atoms): 1,073 to 5,553 s each on 16 vCPUs (AMD EPYC, Intel Xeon)."]}